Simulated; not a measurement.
{"formula": "Mg2Cu", "space_group": "Fddd", "property": "relaxed structure and ground state", "method": {"name": "r²SCAN+rVV10", "program": "dft", "in_general": "The crystal is relaxed with density functional theory in a plane-wave PAW code, using r²SCAN+rVV10, with spin. That is r²SCAN, a meta-GGA functional, with the nonlocal rVV10 term for dispersion forces. DFT starts from a learned potential's guess (PET-MAD or PET-OMat) where that lies near the starting structure, and from the starting structure too where the guess goes far. A few collinear magnetic orders are tried wherever a moment survives, and the relaxation keeps the starting symmetry unless such an order lowers it. All this is at 0 K, for perfectly ordered crystals, without zero-point energy, spin–orbit coupling or a Hubbard U."}, "values": {"volume_Å3_per_atom": 17.6, "density_g_per_cm3": 3.53, "formation_energy_eV_per_atom": -0.079, "cohesive_energy_eV_per_atom": 2.67, "band_gap_eV": 0.0, "magnetic_order": "none"}, "structure": {"origin_choice": 2, "cell": {"a": 5.207, "b": 8.934, "c": 18.158}, "sites": [["Mg", "16f", 0.125, 0.2908, 0.125], ["Mg", "16g", 0.125, 0.125, 0.5414], ["Cu", "16g", 0.125, 0.125, 0.2515]], "relaxed_in": "r²SCAN+rVV10", "starting_structure": "a measured one from the Crystallography Open Database", "before_relaxation": {"space_group": "Fddd", "origin_choice": 2, "cell": {"a": 5.284, "b": 9.07, "c": 18.25}, "sites": [["Mg", "16f", 0.125, 0.286, 0.125], ["Mg", "16g", 0.125, 0.125, 0.536], ["Cu", "16g", 0.125, 0.125, 0.253]]}}, "measured": ["Measured at an unlisted temperature: a = 5.284 Å, b = 9.070 Å and c = 18.250 Å (Zeitschrift für Metallkunde 42, 321, 1951; COD 1525235). The relaxed volume is 3.4% smaller. In the measured cell, the relaxed fractional coordinates put every atom within 0.10 Å of its measured place."], "notes_on_the_results": {"notes": ["Relaxed Mg₂Cu: space group Fddd, 12 atoms in the primitive cell, 17.60 Å³ per atom, 3.53 g/cm³", "Neighbours: Mg1 has 4 Cu (2 at 2.70 and 2 at 2.73 Å) and 11 Mg at 2.96 to 3.38 Å. Mg2 has 4 Cu (2 at 2.68 and 2 at 2.72 Å) and 11 Mg at 2.99 to 3.38 Å. Cu has 2 Cu at 2.59 Å and 8 Mg at 2.68 to 2.73 Å.", "Formation energy: −0.079 eV per atom, from hcp Mg (space group P6_3/mmc) and fcc Cu (space group Fm-3m).", "Cohesive energy: 2.67 eV per atom, from free atoms. The elements' own are Mg 1.82, Cu 4.13.", "Magnetism: no moments. No lower state came from starting with parallel spins.", "Band gap (r²SCAN+rVV10): none, so it is a metal. Its electrons could fill whole bands, but these overlap the next by at least 1.49 eV. The density of states at the Fermi level, averaged over about 0.1 eV, is 0.28 per eV per atom."]}, "run_times": {"this_calculation": ["r²SCAN+rVV10 single point, 2 runs (12 atoms): 11 s (189 k-points, light settings) and 28 s (48 k-points, spin-polarised) on 4 vCPUs.", "r²SCAN+rVV10 single point, 3 runs (12 atoms): from 5 s to 12 s (both of those: 189 k-points, spin-polarised, light settings) on 16 vCPUs, summing to 23 s.", "r²SCAN+rVV10 relaxation, 2 runs (12 atoms): 8 s (192 k-points, 5 steps) and 9 s (448 k-points, 4 steps) on 16 vCPUs (AMD EPYC).", "r²SCAN+rVV10 single point with band energies (12 atoms, 256 k-points, bands at 184 k-points): 24 s on 16 vCPUs (Intel Xeon).", "Together these used 20 vCPU-minutes."]}}